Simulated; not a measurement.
{"formula": "Sr2NiZn7", "space_group": "P-4m2", "property": "relaxed structure and formation energy", "method": {"name": "r²SCAN", "program": "dft", "known_error": "On alloys and other crystals with few anions or none in our tests, it missed measured formation enthalpies by 0.05 eV per atom and volumes by 1.5% on average. Its competing phases and elements may have used any of our builds. Put on one zero, their energies agreed within 0.13 meV per atom in nine of ten, but about one magnetic run in fifty ended in another state."}, "notes": ["A learned potential took the relaxation's first steps, and DFT finished it. No distortion of lower symmetry was looked for, except any that an order of spins or orbitals brings, so the crystal may be unstable against one.", "The hull is built from a list of measured and predicted phases of these elements, in the same method. Most of those were relaxed by a learned potential and then loosely by DFT, which in a few left the potential's cell as it was.", "In our tests the cohesive energies of 22 transition metals missed by 0.4 eV per atom on average, and a compound carries its elements' errors in proportion.", "The states at the Fermi level are averaged over about 0.1 eV.", "A label such as Zn1 counts that element's sites, in the structure's order.", "The formation energy is relative to fcc Sr (ferromagnetic in r²SCAN, unlike the real metal; the moments lower that metal by about 8 meV per Sr atom), ferromagnetic fcc Ni and hcp Zn.", "Our list of phases has no other structure of this formula, so none was compared."], "values": {"formation_energy_eV_per_atom": -0.194, "energy_above_hull_meV_per_atom": 65, "cohesive_energy_eV_per_atom": 2.05, "band_gap_eV": 0.0, "states_at_fermi_level_per_eV_per_atom": 0.53, "unenhanced_sommerfeld_coefficient_mJ_per_K2_per_mol_of_atoms": 1.25, "density_g_per_cm3": 5.91, "volume_Å3_per_atom": 19.42, "magnetic_order": "none", "dimensions_of_bonding": 3, "is_polar": false, "nearest_neighbours_Å": {"Ni–Zn": 2.47, "Zn–Zn": 2.47, "Sr–Ni": 3.32}, "neighbours": {"Sr": "2 Ni at 3.32 Å and 14 Zn (2 at 3.32, 8 at 3.33 and 4 at 3.45 Å)", "Ni": "4 Zn at 2.47 Å and 4 Sr at 3.32 Å [4 more Zn at 3.05 Å]", "Zn1": "4 Zn at 2.47 Å, 4 Ni at 3.05 Å and 4 Sr at 3.32 Å", "Zn2 and Zn3": "8 Zn (4 at 2.55 and 4 at 3.05 Å) and 4 Sr at 3.45 Å [distorted cuboctahedron]", "Zn4": "5 Zn (4 at 2.55 and 1 at 2.64 Å) and 4 Sr at 3.33 Å", "Zn5": "2 Ni at 2.47 Å, 3 Zn (2 at 2.47 and 1 at 2.64 Å) and 4 Sr at 3.33 Å"}, "lowest_mixture_of_other_formulas": [{"formula": "SrZn5", "space_group": "Pnma", "share_of_atoms": 0.5, "formation_energy_eV_per_atom": -0.26, "structure_is_from": "the Materials Project"}, {"formula": "SrNi2Zn3", "space_group": "Cmcm", "share_of_atoms": 0.3, "formation_energy_eV_per_atom": -0.267, "structure_is_from": "OQMD"}, {"formula": "SrZn2", "space_group": "Imma", "share_of_atoms": 0.2, "formation_energy_eV_per_atom": -0.246, "structure_is_from": "the Materials Project"}], "energy_above_that_mixture_meV_per_atom": 65}, "structure": {"cell": {"a": 4.32, "c": 10.406}, "sites": [["Sr", "2g", 0, 0.5, 0.2418], ["Ni", "1a", 0, 0, 0], ["Zn", "1b", 0.5, 0.5, 0], ["Zn", "1c", 0.5, 0.5, 0.5], ["Zn", "1d", 0, 0, 0.5], ["Zn", "2g", 0, 0.5, 0.631], ["Zn", "2g", 0, 0.5, 0.8848]], "relaxed_in": "r²SCAN", "before_relaxation": {"source": "a calculated one from the Alexandria database", "space_group": "P-4m2", "cell": {"a": 4.205, "c": 11.361}, "sites": [["Sr", "2g", 0, 0.5, 0.243], ["Ni", "1a", 0, 0, 0], ["Zn", "1b", 0.5, 0.5, 0], ["Zn", "1c", 0.5, 0.5, 0.5], ["Zn", "1d", 0, 0, 0.5], ["Zn", "2g", 0, 0.5, 0.6404], ["Zn", "2g", 0, 0.5, 0.8755]]}}, "notes_on_the_results": {"notes": ["No lower state came from starting with parallel or opposed spins."]}, "run_times": {"relaxation_and_ground_state": ["The learned potential PET-OMat, first guess at the structure, which DFT may not use (10 atoms): 10 s on 4 vCPUs (AMD EPYC).", "r²SCAN single point, 9 runs (10 atoms): from 11 s (196 k-points, light settings) to 26 s (432 k-points) on 4 vCPUs (AMD EPYC), summing to 2.8 min.", "r²SCAN single point, 3 runs (20 atoms, spin-polarised, light settings): from 13 s (100 k-points) to 20 s (128 k-points) on 16 vCPUs (AMD EPYC), summing to 48 s.", "r²SCAN relaxation (10 atoms, 196 k-points, 6 steps): 14 s on 16 vCPUs (AMD EPYC).", "r²SCAN single point with band energies (10 atoms, 256 k-points, bands at 115 k-points): 14 s on 16 vCPUs (AMD EPYC).", "Together these used 32 vCPU-minutes."]}}